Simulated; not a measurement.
{"formula": "HfSnSi2O7", "space_group": "C2", "property": "point defect", "of": {"defect": "Hf vacancy"}, "method": {"name": "HSE06 supercell at one k-point, with the atoms held where r²SCAN left them after a search in PBEsol, and corrected for its size", "program": "VASP 6.6.1, with our DFT code for the band gap and the permittivities, and pydefect 0.10.1 for the correction", "known_error": "This sort of defect wasn't checked systematically, but donors' levels deeper than 0.1 eV were 0.3 eV from measured ones on average, and anion vacancies' 0.5 eV; it binds localised holes less deeply than our study in r²SCAN, by up to 2 eV in the widest gaps."}, "notes": ["Charges from +2 to −4 were calculated, in a supercell of 88 atoms whose images lie 10.6 Å apart. There, at one mean-value k-point, away from Γ, VASP relaxed 57 defect structures with PBEsol, and then, with r²SCAN, the best at each charge that the defect held. A relaxation stops, often at its first step in the second functional, once it is predicted to gain under 4 meV more in the first or 8 meV in the second, and that gain is counted. One that runs out of steps may have up to 50 meV left. The size correction (after Kumagai and Oba) uses a static permittivity of 11 to 68 by axis.", "The remaining notes are on the crystal's structure and ground state.", "The gap in r²SCAN is typically 20 to 30% too narrow, by our tests."], "caution": "Some of these results are doubtful; see the notes after them.", "structure": {"cell": {"a": 7.013, "b": 8.667, "c": 4.661, "beta": 100.49}, "sites": [["Hf", "2a", 0, 0, 0], ["Sn", "2a", 0, 0.3931, 0], ["Si", "4c", 0.2111, 0.6812, 0.428], ["O", "2b", 0, 0.6268, 0.5], ["O", "4c", 0.1373, 0.1926, 0.2632], ["O", "4c", 0.1808, 0.8404, 0.2381], ["O", "4c", 0.2081, 0.0447, 0.7575]], "relaxed_in": "r²SCAN", "starting_structure": "a calculated one from the Open Quantum Materials Database"}, "values": {"host_band_gap_eV": 4.16, "stable_charges": null, "transition_levels": [{"charges": "+2/0", "above_valence_band_eV": null, "below_conduction_band_eV": null}, {"charges": "0/-2", "above_valence_band_eV": null, "below_conduction_band_eV": null}, {"charges": "-2/-4", "above_valence_band_eV": 2.04, "below_conduction_band_eV": 2.12}]}, "ground_state": {"method": "r²SCAN", "program": "our DFT code", "energy_above_hull_meV_per_atom": 97, "magnetic_order": "none"}, "notes_on_the_results": {"notes": ["VASP then ran HSE06 on five of the defect's structures and on the perfect cell, with the atoms held. Those are the states that were stable in r²SCAN or might become so, and the hybrid hasn't tested any other charge. The valence-band top is the perfect cell's highest level, moved by r²SCAN's step from its k-point to the true top, and the gap of 4.2 eV is HSE06's by our DFT code. These values leave out spin–orbit coupling, which narrows the ground state's gap by 0.04 eV.", "The study in r²SCAN has these doubts. At a charge of +2, but for the move of the valence-band top to HSE06's, holes are bound hardly more deeply than in the perfect crystal, if at all, and may lie on the host. So that charge isn't counted. By this method a hole also traps itself in the perfect crystal, by 1.29 eV, so no more than the rest of its depth binds it to the defect. Whether a charge more positive than 0 is stable isn't known, since that turns on an energy that this method can't give. The hybrid ran only on its structures, so a level beside a charge of +2 isn't settled here either.", "As the Fermi level rises through the gap, the defect's charge seems to go from +2 to 0, then −2, then −4. (+2/0) isn't settled: at a charge of +1, its electron might trap itself in so polar a crystal, and no distortion that would trap it was calculated. Whatever that state's energy, the charges +2 and 0 cross 1.51 eV above the valence-band top and 2.66 eV below the conduction-band bottom. The charge of 0 may not be stable at all, since the state at a charge of +1 may lie lower. (0/−2) isn't settled: at a charge of −1, its hole might trap itself in so polar a crystal, and no distortion that would trap it was calculated. Whatever that state's energy, the charges 0 and −2 cross 1.67 eV above the valence-band top and 2.49 eV below the conduction-band bottom. The charge of 0 may not be stable at all, since the state at a charge of −1 may lie lower. (−2/−4) lies 2.04 eV above the valence-band top and 2.12 eV below the conduction-band bottom. It takes more than one electron at once, but there the charge −3 lies 0.04 eV higher, so near that a negative U isn't shown.", "Counting from the valence-band top, the study from r²SCAN's energies, in the same gap, has (+2/0) unsettled at 1.49 eV; (0/−3) unsettled at 1.67 eV; (−3/−4) at 2.49 eV. That study's energy at a charge of −3 isn't plain r²SCAN's, whose self-interaction tends to spread a carrier. The trapped hole's energy is taken from its orbital, as calculated in the same structure without that carrier. Not all of that study's levels are settled.", "At a charge of −4, its 6 nearest O (at first 2.04 to 2.19 Å away) move about 0.2 Å outwards. At a charge of −2, its 6 nearest O (at first 2.04 to 2.19 Å away) move by 0.1 to 0.6 Å outwards. At a charge of 0, its 6 nearest O (at first 2.04 to 2.19 Å away) move by 0.2 to 0.8 Å outwards. At a charge of +2, its 6 nearest O (at first 2.04 to 2.19 Å away) move by 0.3 to 0.6 Å outwards.", "With self-interaction taken out, the study in r²SCAN traps a hole 2.49 eV from the valence-band top, at a charge of −3. Methods can differ by half an eV or more on such a carrier, even on one structure.", "At a charge of +2 at least one starting structure didn't settle, or rearranged the whole cell, and is left out. At a charge of −2 or above, the vacancy's holes can bond the anions around it in many ways. So further starting structures brought those anions together, or moved one towards the empty site. The most promising new structures, if any, were also relaxed in r²SCAN, and count where it finds them clearly lower. A still lower one isn't ruled out.", "HSE06 often makes so wide a gap too narrow, by a few tenths of an eV or, in the widest, by over 2 eV, so levels may lie further from one edge or both than is given, and one just inside the true gap may be missed."]}, "run_times": {"this_property": ["Our DFT code, r²SCAN single point (11 atoms, 75 k-points): 14 s on 4 vCPUs (Intel Xeon).", "Our DFT code, HSE06 single point (11 atoms, 36 k-points): 23 s on 16 vCPUs (AMD EPYC).", "Our DFT code, r²SCAN single point with band energies (11 atoms, 196 k-points, bands at 4 k-points): 20 s on 4 vCPUs (Intel Xeon).", "Our DFT code, r²SCAN DFPT Γ-point phonons, permittivity and Born charges with their ground state (11 atoms, 75 k-points, further k-points of its own for the field's response): 23 s on 16 vCPUs (AMD EPYC).", "pydefect, finite-size charge corrections, 61 runs: 2 to 6 s each on 4 vCPUs, summing to 2.9 min.", "Its runs, timed or not, include those on the perfect crystal, and the semilocal search for the defect's structures."]}}